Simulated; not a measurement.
{"formula": "Zr5SnSi2", "space_group": "I4/mcm", "property": "electric field gradients and quadrupole couplings", "method": {"name": "r²SCAN", "program": "dft", "known_error": "In our tests on 74 crystals, 83 quadrupole couplings of various elements lay typically 10% from the measured ones, and within 25% four times in five, though small ones can be far off."}, "notes": ["The gradients are for atoms at rest. Vzz is the tensor's principal value of largest size. A coupling is the size of eQVzz/h, for the isotope's tabulated quadrupole moment Q (Stone, IAEA, INDC(NDS)-0833, 2021). A site's number counts its element's sites in the structure's order.", "Spin–orbit coupling is left out, which can move the gradients at and beside Sn. In our tests it moved some heavy elements' by next to nothing, and Bi's in Bi₂Se₃ by over half."], "caution": "Some of these results are doubtful; see the notes after them.", "structure": {"cell": {"a": 7.118, "c": 12.848}, "sites": [["Zr", "4c", 0, 0, 0], ["Zr", "16l", 0.1654, 0.6654, 0.1409], ["Sn", "4a", 0, 0, 0.25], ["Si", "8h", 0.3718, 0.8718, 0]], "relaxed_in": "r²SCAN", "starting_structure": "a calculated one from the Alexandria database"}, "values": {"sites": {"Zr1": {"Vzz_1e21_V_per_m2": 10.7, "asymmetry": 0.0, "Vzz_axis": "along c", "isotope": "91Zr", "quadrupole_coupling_size_MHz": 45.4, "highest_NQR_line_MHz": 13.6}, "Zr2": {"Vzz_1e21_V_per_m2": -2.01, "asymmetry": 0.01, "Vzz_axis": "at 86° to its shortest bond (to Si)", "isotope": "91Zr", "quadrupole_coupling_size_MHz": 8.53, "highest_NQR_line_MHz": 2.56}, "Sn": {"Vzz_1e21_V_per_m2": 3.89, "asymmetry": 0.0}, "Si": {"Vzz_1e21_V_per_m2": 2.85, "asymmetry": 0.37}}}, "ground_state": {"method": "r²SCAN", "program": "dft", "energy_above_hull_meV_per_atom": 13, "magnetic_order": "none"}, "notes_on_the_results": {"notes": ["At Sn and Si, a coarser mesh of k-points may change the gradient by up to a quarter, or by 0.04 × 10²¹ V/m² where it is small."]}, "run_times": {"this_property": ["r²SCAN single point with electric field gradients (16 atoms, 600 k-points): 12 s on 16 vCPUs (AMD EPYC).", "r²SCAN single point with electric field gradients (16 atoms, 288 k-points): 23 s on 4 vCPUs (AMD EPYC).", "Together these used 4.7 vCPU-minutes."]}}